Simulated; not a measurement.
{"formula": "KNiH9C2O10", "space_group": "P-1", "property": "infrared spectrum", "method": {"name": "r²SCAN+U (U = 2.4 eV on Ni), from the harmonic vibrations at Γ and the Born charges, with those charges from Berry phases, and with the electronic permittivity in HSE06", "program": "dft", "known_error": "In our tests of r²SCAN on 200 measured infrared and Raman lines of 41 crystals, half of the frequencies were within 1.6% and nine in ten within 7%, soft ones worst, but no intensity was compared with a measurement; none of those tests was on a magnet."}, "notes": ["In our tests HSE06's electronic permittivity was 5% below the measured one in MnO, and 7 to 25% below PBEsol+U's in four oxides.", "By symmetry, the optical modes are 30Ag, seen in Raman spectra alone; and 36Au, seen in infrared spectra alone.", "Only a few kinds of bond are examined in naming a mode's motion, so it may also stretch others.", "The lines are at their harmonic, transverse frequencies, and a negative one is imaginary. Stability away from Γ wasn't calculated. Intensities are areas, averaged over directions and for a mole of the formula as it's written. A relative one has the largest as 100, and is null where symmetry forbids the line. Only the main shares of the kinetic energy are given.", "The remaining notes are on the crystal's structure and ground state.", "In our tests on oxides of divalent Mn or Ni, the gap in r²SCAN with a U was mostly too narrow, by up to 1.8 eV.", "r²SCAN+U can choose the wrong magnetic order, or give one to a crystal that really has none."], "caution": "Some of these results are doubtful; see the notes after them.", "values": {"infrared_active_lines": 36, "strongest_line_cm-1": null, "as_calculated_for_the_unstable_structure": {"strongest_line_cm-1": null, "its_intensity_km_per_mol": null, "total_intensity_km_per_mol": 28944, "highest_polar_longitudinal_frequency_cm-1": 3562, "lines": [{"frequency_cm-1": -495, "symmetry": "Au", "relative_intensity": 100, "raman_active": false, "kinetic_energy": "H 73%"}, {"frequency_cm-1": 78, "symmetry": "Ag", "relative_intensity": null, "raman_active": true, "kinetic_energy": "O 82%, C 15%"}, {"frequency_cm-1": 85, "symmetry": "Au", "relative_intensity": 0, "raman_active": false, "kinetic_energy": "K 84%"}, {"frequency_cm-1": 93, "symmetry": "Au", "relative_intensity": 0, "raman_active": false, "kinetic_energy": "K 76%, O 17%"}, {"frequency_cm-1": 130, "symmetry": "Au", "relative_intensity": 0, "raman_active": false, "kinetic_energy": "O 85%"}, {"frequency_cm-1": 131, "symmetry": "Au", "relative_intensity": 0, "raman_active": false, "kinetic_energy": "O 62%, Ni 17%"}, {"frequency_cm-1": 136, "symmetry": "Ag", "relative_intensity": null, "raman_active": true, "kinetic_energy": "O 96%"}, {"frequency_cm-1": 142, "symmetry": "Ag", "relative_intensity": null, "raman_active": true, "kinetic_energy": "O 95%"}, {"frequency_cm-1": 146, "symmetry": "Au", "relative_intensity": 1, "raman_active": false, "kinetic_energy": "K 58%, O 35%"}, {"frequency_cm-1": 159, "symmetry": "Ag", "relative_intensity": null, "raman_active": true, "kinetic_energy": "O 95%"}, {"frequency_cm-1": 177, "symmetry": "Au", "relative_intensity": 0, "raman_active": false, "kinetic_energy": "O 50%, Ni 37%"}, {"frequency_cm-1": 190, "symmetry": "Ag", "relative_intensity": null, "raman_active": true, "kinetic_energy": "O 87%"}, {"frequency_cm-1": 196, "symmetry": "Au", "relative_intensity": 0, "raman_active": false, "kinetic_energy": "O 89%"}, {"frequency_cm-1": 211, "symmetry": "Au", "relative_intensity": 0, "raman_active": false, "kinetic_energy": "O 72%, Ni 16%"}, {"frequency_cm-1": 215, "symmetry": "Ag", "relative_intensity": null, "raman_active": true, "kinetic_energy": "O 85%"}, {"frequency_cm-1": 219, "symmetry": "Au", "relative_intensity": 0, "raman_active": false, "kinetic_energy": "O 68%, Ni 25%"}, {"frequency_cm-1": 224, "symmetry": "Au", "relative_intensity": 1, "raman_active": false, "kinetic_energy": "O 69%, Ni 21%"}, {"frequency_cm-1": 241, "symmetry": "Ag", "relative_intensity": null, "raman_active": true, "kinetic_energy": "O 94%"}, {"frequency_cm-1": 269, "symmetry": "Ag", "relative_intensity": null, "raman_active": true, "kinetic_energy": "O 86%"}, {"frequency_cm-1": 274, "symmetry": "Au", "relative_intensity": 3, "raman_active": false, "kinetic_energy": "O 71%"}, {"frequency_cm-1": 288, "symmetry": "Ag", "relative_intensity": null, "raman_active": true, "kinetic_energy": "O 87%"}, {"frequency_cm-1": 297, "symmetry": "Au", "relative_intensity": 0, "raman_active": false, "kinetic_energy": "O 58%, Ni 36%"}, {"frequency_cm-1": 331, "symmetry": "Ag", "relative_intensity": null, "raman_active": true, "kinetic_energy": "O 92%"}, {"frequency_cm-1": 347, "symmetry": "Au", "relative_intensity": 10, "raman_active": false, "kinetic_energy": "O 78%"}, {"frequency_cm-1": 373, "symmetry": "Au", "relative_intensity": 0, "raman_active": false, "kinetic_energy": "O 71%, Ni 24%"}, {"frequency_cm-1": 402, "symmetry": "Ag", "relative_intensity": null, "raman_active": true, "kinetic_energy": "O 90%"}, {"frequency_cm-1": 418, "symmetry": "Au", "relative_intensity": 0, "raman_active": false, "kinetic_energy": "O 68%, Ni 24%"}, {"frequency_cm-1": 461, "symmetry": "Ag", "relative_intensity": null, "raman_active": true, "kinetic_energy": "O 89%"}, {"frequency_cm-1": 630, "symmetry": "Au", "relative_intensity": 7, "raman_active": false, "kinetic_energy": "H 96%"}, {"frequency_cm-1": 635, "symmetry": "Ag", "relative_intensity": null, "raman_active": true, "kinetic_energy": "H 96%"}, {"frequency_cm-1": 686, "symmetry": "Au", "relative_intensity": 1, "raman_active": false, "kinetic_energy": "O 69%, H 25%"}, {"frequency_cm-1": 700, "symmetry": "Ag", "relative_intensity": null, "raman_active": true, "kinetic_energy": "O 85%"}, {"frequency_cm-1": 700, "symmetry": "Au", "relative_intensity": 4, "raman_active": false, "kinetic_energy": "O 72%, H 22%"}, {"frequency_cm-1": 713, "symmetry": "Au", "relative_intensity": 12, "raman_active": false, "kinetic_energy": "H 70%, O 29%"}, {"frequency_cm-1": 757, "symmetry": "Ag", "relative_intensity": null, "raman_active": true, "kinetic_energy": "H 72%, O 18%"}, {"frequency_cm-1": 793, "symmetry": "Au", "relative_intensity": 2, "raman_active": false, "kinetic_energy": "H 67%, C 22%"}, {"frequency_cm-1": 804, "symmetry": "Ag", "relative_intensity": null, "raman_active": true, "kinetic_energy": "O 48%, H 47%"}, {"frequency_cm-1": 810, "symmetry": "Ag", "relative_intensity": null, "raman_active": true, "kinetic_energy": "H 78%, C 15%"}, {"frequency_cm-1": 826, "symmetry": "Au", "relative_intensity": 4, "raman_active": false, "kinetic_energy": "H 66%, C 19%"}, {"frequency_cm-1": 857, "symmetry": "Au", "relative_intensity": 2, "raman_active": false, "kinetic_energy": "H 47%, C 38%, O 15%"}, {"frequency_cm-1": 864, "symmetry": "Ag", "relative_intensity": null, "raman_active": true, "kinetic_energy": "H 47%, C 42%"}, {"frequency_cm-1": 871, "symmetry": "Ag", "relative_intensity": null, "raman_active": true, "kinetic_energy": "H 59%, O 37%"}, {"frequency_cm-1": 903, "symmetry": "Ag", "relative_intensity": null, "raman_active": true, "kinetic_energy": "H 75%, O 18%"}, {"frequency_cm-1": 912, "symmetry": "Au", "relative_intensity": 4, "raman_active": false, "kinetic_energy": "H 89%"}, {"frequency_cm-1": 977, "symmetry": "Au", "relative_intensity": 0, "raman_active": false, "kinetic_energy": "H 85%"}, {"frequency_cm-1": 1000, "symmetry": "Ag", "relative_intensity": null, "raman_active": true, "kinetic_energy": "H 86%"}, {"frequency_cm-1": 1075, "symmetry": "Au", "relative_intensity": 0, "raman_active": false, "kinetic_energy": "O 86%"}, {"frequency_cm-1": 1092, "symmetry": "Ag", "relative_intensity": null, "raman_active": true, "kinetic_energy": "O 91%"}, {"frequency_cm-1": 1273, "symmetry": "Au", "relative_intensity": 2, "raman_active": false, "kinetic_energy": "H 95%"}, {"frequency_cm-1": 1416, "symmetry": "Ag", "relative_intensity": null, "raman_active": true, "kinetic_energy": "C 68%, O 29%"}, {"frequency_cm-1": 1479, "symmetry": "Au", "relative_intensity": 29, "raman_active": false, "kinetic_energy": "C 53%, O 24%, H 23%"}, {"frequency_cm-1": 1518, "symmetry": "Ag", "relative_intensity": null, "raman_active": true, "kinetic_energy": "C 70%, O 26%"}, {"frequency_cm-1": 1524, "symmetry": "Au", "relative_intensity": 11, "raman_active": false, "kinetic_energy": "C 58%, H 21%, O 21%"}, {"frequency_cm-1": 1649, "symmetry": "Au", "relative_intensity": 6, "raman_active": false, "kinetic_energy": "H 91%"}, {"frequency_cm-1": 1665, "symmetry": "Ag", "relative_intensity": null, "raman_active": true, "kinetic_energy": "H 91%"}, {"frequency_cm-1": 1669, "symmetry": "Au", "relative_intensity": 1, "raman_active": false, "kinetic_energy": "H 93%"}, {"frequency_cm-1": 1681, "symmetry": "Ag", "relative_intensity": null, "raman_active": true, "kinetic_energy": "H 93%"}, {"frequency_cm-1": 1690, "symmetry": "Au", "relative_intensity": 6, "raman_active": false, "kinetic_energy": "H 75%, C 17%"}, {"frequency_cm-1": 3123, "symmetry": "Ag", "relative_intensity": null, "raman_active": true, "kinetic_energy": "H 94%", "motion": "stretches O–H"}, {"frequency_cm-1": 3131, "symmetry": "Au", "relative_intensity": 66, "raman_active": false, "kinetic_energy": "H 94%", "motion": "stretches O–H"}, {"frequency_cm-1": 3251, "symmetry": "Au", "relative_intensity": 17, "raman_active": false, "kinetic_energy": "H 95%", "motion": "stretches O–H"}, {"frequency_cm-1": 3260, "symmetry": "Ag", "relative_intensity": null, "raman_active": true, "kinetic_energy": "H 92%", "motion": "stretches O–H"}, {"frequency_cm-1": 3297, "symmetry": "Ag", "relative_intensity": null, "raman_active": true, "kinetic_energy": "H 94%", "motion": "stretches O–H"}, {"frequency_cm-1": 3309, "symmetry": "Au", "relative_intensity": 48, "raman_active": false, "kinetic_energy": "H 92%", "motion": "stretches O–H"}, {"frequency_cm-1": 3528, "symmetry": "Ag", "relative_intensity": null, "raman_active": true, "kinetic_energy": "H 94%", "motion": "stretches O–H"}, {"frequency_cm-1": 3530, "symmetry": "Au", "relative_intensity": 23, "raman_active": false, "kinetic_energy": "H 94%", "motion": "stretches O–H"}]}}, "structure": {"cell": {"a": 5.335, "b": 6.618, "c": 6.928, "alpha": 63.34, "beta": 90.42, "gamma": 72.32}, "sites": [["K", "1a", 0, 0, 0], ["Ni", "1h", 0.5, 0.5, 0.5], ["H", "1c", 0, 0.5, 0], ["H", "2i", -0.0076, 0.3398, 0.4243], ["H", "2i", 0.1997, 0.7941, 0.5956], ["H", "2i", 0.3641, 0.2536, 0.8734], ["H", "2i", 0.4238, 0.0855, 0.7559], ["C", "2i", 0.3695, 0.3086, 0.2053], ["O", "2i", 0.1381, 0.7321, 0.504], ["O", "2i", 0.1998, 0.3279, 0.0536], ["O", "2i", 0.2831, 0.4387, 0.2983], ["O", "2i", 0.3945, 0.8386, 0.7497], ["O", "2i", 0.4694, 0.2117, 0.7721]], "relaxed_in": "r²SCAN+U (U = 2.4 eV on Ni)", "starting_structure": "a calculated one from the Open Quantum Materials Database"}, "ground_state": {"method": "r²SCAN+U", "program": "dft", "energy_above_hull_meV_per_atom": 0, "magnetic_order": "ferromagnetic", "kind_of_order_is_decided_in_this_method": false}, "notes_on_the_results": {"notes": ["The mode at 495i cm⁻¹ would give the strongest line if its frequency were real. No line or strength counts as a value, since the structure is unstable.", "The Born charges, as means over directions and each element's atoms, are 1.24 for K, 1.98 for Ni, 0.68 for H, 2.11 for C and −1.35 for O. A line's dipole needn't follow from the mean Born charges, since their principal values run from 0.17 to 2.64 for H, from 0.33 to 3.03 for C and from −2.63 to −0.59 for O.", "An imaginary frequency means that in r²SCAN+U the crystal would distort along that vibration. Moving the atoms along the vibration at 495i cm⁻¹ would lower the space group to P1.", "A proton lies in a short hydrogen bond, which harmonic vibrations describe poorly.", "The remaining notes are on the crystal's structure and ground state.", "The magnetic order is undecided, since the lowest states are too close to rank with confidence.", "The gap depends on the order: in r²SCAN+U and on the same k-points, another state, with opposed spins and no net moment, has a gap that is 0.13 eV wider."]}, "run_times": {"this_property": ["r²SCAN+U finite-difference Γ-point phonons with their ground state (23 atoms, 60 k-points, spin-polarised): 7.7 min on 16 vCPUs (AMD EPYC).", "r²SCAN+U single point with Berry-phase polarisation, 70 runs (23 atoms, 80 k-points, spin-polarised): 11 to 18 s each on 16 vCPUs (AMD EPYC), summing to 18 min.", "HSE06 single point (23 atoms, 12 k-points, spin-polarised): 16 s on 16 vCPUs (AMD EPYC).", "HSE06 DFPT permittivity and Born charges with their ground state (23 atoms, 12 k-points, further k-points of its own for the field's response, spin-polarised): 2.1 min on 16 vCPUs (AMD EPYC).", "Together these used 7.4 vCPU-hours."]}}